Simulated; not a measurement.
{"formula": "La", "space_group": "P6/mmm", "property": "orbital make-up of the electronic states", "method": {"name": "r²SCAN, with Löwdin's projections of the states", "program": "our DFT code", "known_error": "In our tests on 61 crystals, our DFT code and VASP agreed within 0.05 eV on a centre and 1 point on a share nine times in ten, but another choice of orbitals often changes a share by 10 to 60% of itself, and typically moves a centre by 0.1 eV, or by 0.3 for an early metal's d and 0.7 for a metal's p."}, "notes": ["Our DFT code projects the states on free atoms' orbitals, made orthogonal by Löwdin's method, and our own script averages over energy, so counts and shares are approximate.", "A shell's centre is the mean energy of the middle 80% of its filled states, over all its element's atoms, and its marks are the means around their 10% and 90% points. Its count includes its share of the bonds, so a formally empty shell has one too.", "Energies are from the Fermi level, and states are counted down to −12 eV, or −17 for La 5d. A shell may have gaps between its marks, so its centre is a mean and needn't be a level. Weight in a distant band can pull a mark far out, and the centre too.", "Densities of states are of both spins, and are converged to about 5%, except beside narrow peaks and in dips. Those at the Fermi level are averaged over about 0.1 eV, so beside a steep edge they take in its tail.", "The rest of the states lies in shells that aren't named, such as most elements' outer s, or in no orbital, as between the atoms. Most metals' empty p shells aren't projected on, so their neighbours' counts and shares take in part of that weight.", "The d shell of La is wide enough to take in part of the neighbours' states, so its weight in the filled states and at the Fermi level can be too high.", "The f shell of La is empty in the free atom, so its count is mixed in from other states, and its weight in the filled states and at the Fermi level depends much on the projection."], "values": {"filled_shells": {"La 5d": {"electrons_per_atom": 2.3, "centre_eV": -0.88, "lower_mark_eV": -1.6, "upper_mark_eV": -0.2}, "La 4f": {"electrons_per_atom": 0.1, "centre_eV": -0.58, "lower_mark_eV": -1.3, "upper_mark_eV": -0.1}}, "states_at_the_fermi_level_per_eV_per_atom": 1.4, "mean_states_per_eV_per_atom_in_ranges_from_the_fermi_level": {"−1.5 to 0 eV": 1.6, "−0.3 to 0 eV": 1.35, "0 to 0.3 eV": 1.45, "0 to 1.5 eV": 1.74}, "shares_at_the_fermi_level_percent": {"La 5d": 83, "La 4f": 8, "the rest": 9}, "states_at_the_fermi_level_per_eV_per_atom_of_its_element": {"La 5d": 1.17, "La 4f": 0.11}}, "structure": {"cell": {"a": 5.973, "c": 3.619}, "sites": [["La", "1a", 0, 0, 0], ["La", "2d", "1/3", "2/3", 0.5]], "relaxed_in": "r²SCAN", "starting_structure": "a calculated one from the Alexandria database"}, "ground_state": {"method": "r²SCAN", "program": "our DFT code", "energy_above_hull_meV_per_atom": 12, "magnetic_order": "none"}, "notes_on_the_results": {"notes": ["Within 1.5 eV of the Fermi level the density of states, per eV and atom and averaged over about 0.1 eV, is highest (3.14) at the upper end of that range. Within 1.5 eV of the Fermi level it is lowest (1.34) at −0.15 eV.", "The remaining notes are on the crystal's structure and ground state.", "Another structure of this formula, a measured one (COD 9008525) in space group P6_3/mmc, lies 12 meV per atom below the crystal."]}, "run_times": {"this_property": ["Our DFT code, r²SCAN single point with density of states (3 atoms, 490 k-points, 3,042-point k-mesh for the density of states): 17 s on 4 vCPUs (AMD EPYC)."]}}